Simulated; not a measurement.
{"formula": "Bi2Se3", "space_group": "P-3m1", "property": "large polarons", "method": {"name": "r²SCAN+rVV10, by Fröhlich's model and Feynman's solution of it, from the band masses, the Born charges and the vibrations at Γ, with the response to a field in r²SCAN", "program": "dft", "known_error": "In our tests on six simple semiconductors and halides, the electrons' coupling lay within 20% of the value that follows from measurements in five (listed by Devreese, arXiv:cond-mat/0004497) and was half of it in CuCl (whose measured phonon we took from memory), and holes, edges of d or f bands and compounds of Pb, Bi or Po weren't tested."}, "notes": ["Spin–orbit coupling is left out. Where an edge is made of the levels of Bi or Se, other than s levels, it can change that carrier's mass severalfold, and the other values change with the mass.", "Masses are in electron masses, at the polar phonons' energy from each band edge, and α is the Fröhlich coupling. The model leaves out short-range forces, which can trap a carrier whatever its α.", "The remaining notes are on the crystal's structure and ground state.", "The ground state's two gaps alone don't show whether spin–orbit coupling has inverted the bands.", "Without spin–orbit coupling, the gap in r²SCAN+rVV10 of a compound of Pb, Bi or Po can be far wider than the real one, as it is in PbTe and Bi₂Te₃.", "With spin–orbit coupling a gap in r²SCAN+rVV10 is usually too narrow, unless the bands are inverted, so it needn't be nearer the real one than the gap without."], "caution": "Some of these results are doubtful; see the notes after them.", "values": {"electron_frohlich_coupling": 0.569, "electron_polaron_binding_meV": 11, "electron_polaron_mass_m_e": 0.18, "hole_frohlich_coupling": 0.885, "hole_polaron_binding_meV": 17, "hole_polaron_mass_m_e": 0.53, "mean_longitudinal_polar_phonon_meV": 19}, "structure": {"cell": {"a": 4.137, "c": 9.974}, "sites": [["Bi", "2d", "1/3", "2/3", 0.1941], ["Se", "1a", 0, 0, 0], ["Se", "2d", "1/3", "2/3", 0.65]], "relaxed_in": "r²SCAN+rVV10", "starting_structure": "a calculated one from the Alexandria database"}, "ground_state": {"method": "r²SCAN+rVV10", "program": "dft", "energy_above_hull_meV_per_atom": 0, "magnetic_order": "none"}, "notes_on_the_results": {"notes": ["ε∞ is 13.93 and ε₀ is 49.4, and 1/ε∞ − 1/ε₀, as a mean over directions, is 0.0489. The longitudinal polar modes that screen most lie between 15 and 22 meV.", "Electrons, at Γ: the conductivity mass is 0.16, and α uses ⟨√m⟩² = 0.19. Summed over the polar modes, α is 0.57, and with a mean phonon of 19 meV the length √(ħ/2mω) is 32.8 Å. The polaron is bound by 10.7 meV, and its mass is 0.18. With the band's anisotropy, the coupling is taken to add to the polaron's mass as α = 0.67 would in a round band. By direction and band, the masses run from about 0.12 to 0.71 or more, so one mass stands for them only roughly.", "Holes, at Γ: the conductivity mass is 0.45, and α uses ⟨√m⟩² = 0.46. Summed over the polar modes, α is 0.88, and with a mean phonon of 19 meV the length √(ħ/2mω) is 20.9 Å. The polaron is bound by 17.1 meV, and its mass is 0.53.", "With so narrow a calculated gap, ε∞ and a light band's mass can be far off, and the polarons' values with them.", "Spin–orbit coupling more than halves the gap in r²SCAN+rVV10, so these values, which leave it out, may be far off.", "The remaining notes are on the crystal's structure and ground state.", "The crystal's relaxation began in space group C2/m with 5 atoms in the primitive cell, and ended within 0.03 Å of the higher symmetry of space group P-3m1."]}, "run_times": {"this_property": ["r²SCAN+rVV10 finite-difference Γ-point phonons with their ground state (5 atoms, 243 k-points): 2.9 min on 16 vCPUs (AMD EPYC).", "r²SCAN DFPT permittivity and Born charges with their ground state (5 atoms, 243 k-points, 1,176-point k-mesh for the field's response in a reduced basis, 3,200-point k-mesh for the sum of the electric susceptibility): 3.1 min on 16 vCPUs (AMD EPYC).", "r²SCAN+rVV10 single point with band energies, 4 runs (5 atoms, 192 k-points): from 6 s (bands at 15 k-points) to 14 s (bands at 105 k-points) on 4 vCPUs (AMD EPYC), summing to 34 s.", "Together these used 99 vCPU-minutes."]}}